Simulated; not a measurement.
{"formula": "BaPd5Sn3", "space_group": "Cmcm", "property": "relaxed structure and formation energy", "method": {"name": "r²SCAN", "program": "dft", "known_error": "On alloys and other crystals with few anions or none in our tests, it missed measured formation enthalpies by 0.05 eV per atom and volumes by 1.5% on average. Its competing phases and elements may have used any of our builds. Put on one zero, their energies agreed within 0.13 meV per atom in nine of ten, but about one magnetic run in fifty ended in another state."}, "notes": ["A learned potential took the relaxation's first steps, and DFT finished it. No distortion of lower symmetry was looked for, except any that an order of spins or orbitals brings, so the crystal may be unstable against one.", "The values with spin–orbit coupling rest on a further run, with no atom moved. All the others leave it out.", "The hull is built from a list of measured and predicted phases of these elements, in the same method. Most of those were relaxed by a learned potential and then loosely by DFT, which in a few left the potential's cell as it was.", "In our tests the cohesive energies of 22 transition metals missed by 0.4 eV per atom on average, and a compound carries its elements' errors in proportion.", "The states at the Fermi level are averaged over about 0.1 eV.", "A label such as Pd1 counts that element's sites, in the structure's order.", "The formation energy is relative to bcc Ba, fcc Pd (ferromagnetic in r²SCAN, unlike the real metal; the moments lower that metal by about 10 meV per Pd atom) and grey Sn.", "Our list of phases has no other structure of this formula, so none was compared.", "r²SCAN puts grey tin, the reference for Sn, about 0.1 eV per atom too far below white tin, the metal (against the real difference in Mehl et al., arXiv:2010.07168). So a metal's formation energy can be about 0.1 eV too high for each Sn atom, as our fit to measured intermetallics also finds, with a wide scatter. That changes its energy above the hull only where elemental Sn is a competing phase."], "values": {"formation_energy_eV_per_atom": -0.64, "energy_above_hull_meV_per_atom": 1, "cohesive_energy_eV_per_atom": 4.23, "band_gap_eV": 0.0, "states_at_fermi_level_per_eV_per_atom": 0.4, "unenhanced_sommerfeld_coefficient_mJ_per_K2_per_mol_of_atoms": 0.95, "density_g_per_cm3": 8.73, "volume_Å3_per_atom": 21.67, "magnetic_order": "none", "formation_energy_with_spin_orbit_eV_per_atom": -0.635, "band_gap_with_spin_orbit_eV": 0.0, "states_at_fermi_level_with_spin_orbit_per_eV_per_atom": 0.41, "dimensions_of_bonding": 3, "is_polar": false, "nearest_neighbours_Å": {"Pd–Sn": 2.59, "Ba–Sn": 3.61}, "neighbours": {"Ba": "7 Sn (4 at 3.61, 1 at 3.73 and 2 at 3.78 Å), 10 Pd (4 at 3.76, 4 at 3.84 and 2 at 4.07 Å) and 2 Ba at 4.18 Å", "Pd1": "4 Sn at 2.73 Å and 6 Pd (2 at 2.81 and 4 at 2.93 Å)", "Pd2": "4 Sn (1 at 2.59, 1 at 2.71 and 2 at 2.73 Å), 5 Pd (1 at 2.81, 2 at 3.08 and 2 at 3.24 Å) and 2 Ba at 3.76 Å", "Pd3": "4 Sn (2 at 2.67, 1 at 2.68 and 1 at 2.72 Å), 5 Pd (1 at 2.86, 2 at 2.93 and 2 at 3.08 Å) and 2 Ba at 3.84 Å", "Sn1": "6 Pd (4 at 2.67 and 2 at 2.71 Å) and 3 Ba (1 at 3.73 and 2 at 3.78 Å) [2 more Pd at 3.69 Å]", "Sn2": "7 Pd at 2.59 to 2.73 Å, 1 Sn at 3.51 Å and 2 Ba at 3.61 Å"}, "lowest_mixture_of_other_formulas": [{"formula": "BaPd4Sn2", "space_group": "I4/mcm", "share_of_atoms": 0.389, "formation_energy_eV_per_atom": -0.66, "structure_is_from": "Alexandria"}, {"formula": "Pd2Sn", "space_group": "Pnma", "share_of_atoms": 0.333, "formation_energy_eV_per_atom": -0.528, "structure_is_from": "the Materials Project"}, {"formula": "BaPd2Sn2", "space_group": "P2_1/m", "share_of_atoms": 0.278, "formation_energy_eV_per_atom": -0.752, "structure_is_from": "OQMD"}], "energy_above_that_mixture_meV_per_atom": 1}, "structure": {"cell": {"a": 4.184, "b": 13.773, "c": 13.538}, "sites": [["Ba", "4c", 0, 0.1647, 0.25], ["Pd", "4a", 0, 0, 0], ["Pd", "8f", 0, 0.1924, 0.5702], ["Pd", "8f", 0, 0.4552, 0.1443], ["Sn", "4c", 0, 0.8937, 0.25], ["Sn", "8f", 0, 0.3778, 0.5372]], "relaxed_in": "r²SCAN", "before_relaxation": {"source": "a calculated one from the Alexandria database", "space_group": "Cmcm", "cell": {"a": 4.237, "b": 13.865, "c": 13.612}, "sites": [["Ba", "4c", 0, 0.1654, 0.25], ["Pd", "4a", 0, 0, 0], ["Pd", "8f", 0, 0.1924, 0.5701], ["Pd", "8f", 0, 0.4546, 0.1443], ["Sn", "4c", 0, 0.894, 0.25], ["Sn", "8f", 0, 0.378, 0.5382]]}}, "notes_on_the_results": {"notes": ["The relaxed crystal is itself among the listed phases, one from Alexandria.", "No lower state came from starting with parallel spins."]}, "run_times": {"relaxation_and_ground_state": ["The learned potential PET-MAD, first guess at the structure, which DFT may not use (18 atoms): 16 s on 4 vCPUs (AMD EPYC).", "r²SCAN single point, 5 runs (18 atoms): from 10 s (80 k-points, light settings) to 79 s (240 k-points) on 4 vCPUs, summing to 3.6 min.", "r²SCAN relaxation, 2 runs (18 atoms, 5 steps): 1.7 min (96 k-points) and 2.3 min (240 k-points) on 4 vCPUs (Intel Xeon).", "r²SCAN single point with band energies (18 atoms, 180 k-points, bands at 130 k-points): 2.4 min on 4 vCPUs (Intel Xeon Platinum 8259CL).", "r²SCAN single point with density of states (18 atoms, 96 k-points, 768-point k-mesh for the density of states): 2.0 min on 4 vCPUs (Intel Xeon 6975P-C).", "r²SCAN+SOC single point with density of states (18 atoms, 96 k-points, 768-point k-mesh for the density of states): 2.7 min on 16 vCPUs (Intel Xeon).", "Together these used 93 vCPU-minutes."]}}